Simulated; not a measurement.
{"formula": "Sr2(OH)2ICl", "space_group": "P3m1", "property": "refractive index and optical absorption", "method": {"name": "r²SCAN with spin–orbit coupling, by independent particles, with the shift that would give HSE06's gap without the coupling, and without excitons, local fields or phonons", "program": "dft", "known_error": "In our tests it missed 15 measured gaps of compounds of Tl, Pb or Bi by 0.4 eV on average, mostly too low, and eight refractive indices were 4% too high."}, "notes": ["Each transition is smeared by 0.1 eV, which limits how well an onset is placed.", "The remaining notes are on the crystal's structure and ground state.", "The gap in r²SCAN is typically 20 to 30% too narrow, by our tests.", "With spin–orbit coupling a gap in r²SCAN is usually too narrow, so it needn't be nearer the real one than the gap without."], "structure": {"cell": {"a": 4.219, "c": 10.709}, "sites": [["Sr", "1a", 0, 0, 0], ["Sr", "1b", "1/3", "2/3", 0.459], ["O", "1c", "2/3", "1/3", 0.4019], ["O", "1c", "2/3", "1/3", 0.9421], ["H", "1c", "2/3", "1/3", 0.3116], ["H", "1c", "2/3", "1/3", 0.8517], ["I", "1a", 0, 0, 0.6765], ["Cl", "1b", "1/3", "2/3", 0.1727]], "relaxed_in": "r²SCAN", "starting_structure": "a calculated one from the Open Quantum Materials Database"}, "values": {"refractive_index_at_long_wavelengths": 1.75, "electronic_permittivity": 3.07, "refractive_index_at_589_nm": 1.78, "refractive_index_at_589_nm_by_polarisation": {"across c": 1.78, "along c": 1.8}, "birefringence_at_long_wavelengths": 0.021, "birefringence_at_589_nm": 0.02, "abbe_number": 35, "onset_of_direct_absorption_at_1_per_μm_eV": 5.28, "onset_above_band_gap_eV": 1.24, "onset_of_direct_absorption_at_10_per_μm_eV": 5.89, "direct_absorption_at_589_nm_per_μm": 0, "efficiency_of_an_ideal_solar_cell_0.5_μm_thick_by_direct_absorption_percent": 0.0}, "ground_state": {"method": "r²SCAN", "program": "dft", "energy_above_hull_meV_per_atom": 15, "magnetic_order": "none"}, "notes_on_the_results": {"notes": ["Every transition is moved up by 0.53 eV, which without the coupling would make the least direct gap 4.38 eV, as in HSE06. The coupling narrows r²SCAN's least direct gap by 0.34 eV, to 3.50 eV, which the shift makes 4.04 eV. It narrows r²SCAN's band gap by 0.34 eV, and the same change turns the 4.38 eV in HSE06 into 4.04 eV.", "Direct absorption that is under 1 per μm, but can still matter in a thick piece, begins at the least direct gap of 4.04 eV.", "The polarisations' onsets lie close together: their spread, from where one reaches 1 per μm to where all do, is 0.06 eV.", "Up to 11 eV, the mean ε₂, smoothed by 0.1 eV, has peaks of 3.9 at 7.0 eV, 5.1 at 7.9 eV and 4.2 at 9.1 eV.", "Without the coupling, by the same functional and shift, absorption would reach 1 per μm at 5.62 eV, which is 1.24 eV above its band gap of 4.38 eV; the spread between polarisations would be 0.43 eV; the index at 589 nm would be 1.78; the Abbe number would be 35.5; a film's efficiency would be 0.0%.", "The onsets share the error of HSE06's gap. In our tests on crystals other than halides to which it gave 4 to 6 eV, HSE06 missed 14 measured band gaps by 0.4 eV on average, nearly always too narrow, and 28 edges of absorption by as much, either way."]}, "run_times": {"this_property": ["r²SCAN single point (8 atoms, 72 k-points): 7 s on 4 vCPUs (Intel Xeon).", "HSE06 single point with band energies (8 atoms, 36 k-points, bands at 1 k-point): 11 s on 16 vCPUs (Intel Xeon).", "r²SCAN+SOC single point with band energies (8 atoms, 72 k-points, with a search for the band edges over many further k-points): 8 s on 16 vCPUs (AMD EPYC).", "r²SCAN+SOC single point with independent-particle optics (8 atoms, 144 k-points, 18,000-point k-mesh for the optics, 144 bands): 23 min on 16 vCPUs (Intel Xeon).", "r²SCAN single point with independent-particle optics (8 atoms, 144 k-points, 18,000-point k-mesh for the optics, 72 bands): 1.7 min on 16 vCPUs (Intel Xeon).", "r²SCAN single point with independent-particle optics (8 atoms, 144 k-points, 72 bands, k·p interpolation between the k-points): 75 s on 4 vCPUs (Intel Xeon).", "Together these used 6.7 vCPU-hours."]}}